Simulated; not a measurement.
{"formula": "KNa3Pa2S6", "space_group": "C2/m", "property": "magnetic ground state among collinear orders", "method": {"name": "r²SCAN", "program": "dft", "known_error": "On compounds of Ce, Yb and the actinides in our tests, it told rightly whether a magnet has a net moment or is an antiferromagnet in 29 of 41, and gave moments to 30 of 43 that have no magnetic order. Its competing phases and elements may have used any of our builds. Put on one zero, their energies agreed within 0.13 meV per atom in nine of ten, but about one magnetic run in fifty ended in another state."}, "notes": ["The moments are spins alone, and a site's is that within a sphere whose radius is about 0.4 of its atom's shortest bond.", "The values with spin–orbit coupling rest on a further run, with no atom moved and the spins started along c. All the others leave it out.", "Few compounds of Pa have been made, so a missing competing phase is likelier than usual.", "A partly filled 5f shell has several states in r²SCAN, and a calculation can end in one that is up to 0.1 eV per atom above the lowest, with another gap and another ranking of the magnetic orders.", "The moments on protactinium are the spins alone, without the orbital moment, which opposes the spin and is usually as large or larger. The real moments on protactinium, and their order, may be quite different, or they may vanish.", "The fillings of the 5f orbitals in these states weren't compared, so some of the difference between them may not be a coupling of the spins.", "r²SCAN puts the filled 5f levels of protactinium too high and the empty ones too low, so the real gap may be much wider than r²SCAN's.", "With spin–orbit coupling a gap in r²SCAN is usually too narrow, so it needn't be nearer the real one than the gap without."], "caution": "Some of these results are doubtful; see the notes after them.", "structure": {"cell": {"a": 17.642, "b": 4.129, "c": 8.397, "beta": 101.39}, "sites": [["K", "2a", 0, 0, 0], ["Na", "2c", 0, 0, 0.5], ["Na", "4i", 0.3434, 0, 0.1694], ["Pa", "4i", 0.3372, 0, 0.6706], ["S", "4i", 0.1733, 0, 0.5643], ["S", "4i", 0.1779, 0, 0.1198], ["S", "4i", 0.4868, 0, 0.7246]], "relaxed_in": "r²SCAN", "starting_structure": "a calculated one from the Alexandria database"}, "values": {"magnetic_order": "antiferromagnetic", "kind_of_order_is_decided_in_this_method": true, "net_moment_μB_per_formula_unit": 0.0, "site_moments_μB": {"Pa": [0.89, -0.89]}, "with_spin_orbit": {"sizes_of_spin_moments_μB": {"Pa": 0.8}}, "without_it_on_the_same_k_points": {"sizes_of_spin_moments_μB": {"Pa": 0.89}}, "list_of_orders": [{"order": "the ground state's order (spins opposed in all of the Pa–Pa pairs at 4.03 Å, none at 6.96 Å, half at 7.17 Å and none at 7.19 Å)", "energy_meV_per_magnetic_atom": -34}, {"order": "spins opposed in all of the Pa–Pa pairs at 4.03 Å, none at 6.96 Å, half at 7.17 Å and all at 7.19 Å", "energy_meV_per_magnetic_atom": -34}, {"order": "spins opposed in all of the Pa–Pa pairs at 4.03 Å, all at 6.96 Å, half at 7.17 Å and none at 7.19 Å", "energy_meV_per_magnetic_atom": -34}, {"order": "spins opposed in all of the Pa–Pa pairs at 4.03 Å, all at 6.96 Å, half at 7.17 Å and all at 7.19 Å", "energy_meV_per_magnetic_atom": -34}, {"order": "parallel spins", "energy_meV_per_magnetic_atom": 0}]}, "ground_state": {"method": "r²SCAN", "program": "dft", "energy_above_hull_meV_per_atom": 67}, "notes_on_the_results": {"notes": ["By their coarse meshes of k-points, the list's energies can be several meV off.", "Spins are opposed in all of the Pa–Pa pairs at 4.13 Å and in half at 4.30 Å. The spins form (110) layers 1.3 to 2.7 Å apart, two up and two down.", "This is the lowest state found from 13 collinear starts. The list's distances and energies, per Pa, are from rougher runs with fewer k-points, on the structure relaxed from parallel spins. With the two compared states relaxed and with the full k-points, this state lies 65 meV per Pa below parallel spins. The list leaves out further states, from −0.2 up. In the list, the state at 0 is a metal."]}}